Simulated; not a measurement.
{"formula": "C10H10Br4I2N2O2U", "space_group": "P-1", "property": "refractive index and optical absorption", "method": {"name": "r²SCAN+rVV10 by independent particles, moved to HSE06's gap, without excitons, local fields, phonons or spin–orbit coupling", "program": "dft", "known_error": "In our tests on three crystals of molecules or rare-gas atoms the refractive index was 6 to 9% too high, partly because their relaxed cells are denser than the measured ones."}, "notes": ["The onsets rest on HSE06's gap, which is too narrow in such crystals, and leave out excitons, which lower a real edge and so take back much of that error, or reverse it. In our two tests, that gap lay 0.3 and 0.4 eV above the measured edge of absorption.", "Coordinates of k are in the reciprocal axes of the conventional cell.", "The remaining notes are on the crystal's structure and ground state.", "In a crystal of molecules, the gap in r²SCAN+rVV10 was typically 35 to 45% narrower than by G₀W₀ in our tests.", "With spin–orbit coupling a gap in r²SCAN+rVV10 is usually too narrow, so it needn't be nearer the real one than the gap without."], "caution": "Some of these results are doubtful; see the notes after them.", "values": {"refractive_index_at_long_wavelengths": 1.86, "electronic_permittivity": 3.46, "refractive_index_at_589_nm": 1.92, "refractive_index_at_589_nm_by_polarisation": {"at 39° from c": 1.71, "at 49° from b": 1.9, "at 37° from a": 2.11}, "birefringence_at_long_wavelengths": 0.351, "birefringence_at_589_nm": 0.402, "abbe_number": 19, "onset_of_direct_absorption_at_1_per_μm_eV": 3.64, "onset_above_band_gap_eV": 0.13, "onset_of_direct_absorption_at_10_per_μm_eV": 3.83, "direct_absorption_at_589_nm_per_μm": 0, "efficiency_of_an_ideal_solar_cell_0.5_μm_thick_by_direct_absorption_percent": 0.8}, "structure": {"cell": {"a": 7.645, "b": 8.284, "c": 8.592, "alpha": 88.56, "beta": 72.62, "gamma": 72.34}, "sites": [["N", "2i", 0.2496, 0.3244, 0.2545], ["H", "2i", 0.0948, 0.5107, 0.1394], ["H", "2i", 0.0941, 0.1137, 0.5749], ["H", "2i", 0.2221, 0.5004, 0.6738], ["H", "2i", 0.3784, 0.3291, 0.1745], ["H", "2i", 0.3993, 0.1397, 0.3735], ["U", "1a", 0, 0, 0], ["C", "2i", 0.0863, 0.6969, 0.5374], ["C", "2i", 0.0892, 0.5813, 0.6577], ["C", "2i", 0.0835, 0.4261, 0.2375], ["C", "2i", 0.0884, 0.2022, 0.4803], ["C", "2i", 0.2568, 0.2151, 0.3722], ["O", "2i", 0.0335, 0.0256, 0.1921], ["I", "2i", 0.3436, 0.7257, 0.3879], ["Br", "2i", 0.2648, 0.1768, 0.8521], ["Br", "2i", 0.302, 0.6856, 0.9301]], "relaxed_in": "r²SCAN+rVV10", "starting_structure": "a measured one from the Crystallography Open Database"}, "ground_state": {"method": "r²SCAN+rVV10", "program": "dft", "energy_above_hull_meV_per_atom": 202, "magnetic_order": "none"}, "notes_on_the_results": {"notes": ["Every transition is moved up by 1.31 eV, which makes the least direct gap 3.52 eV, as in HSE06. That is also its band gap, to within 0.02 eV.", "The transition across r²SCAN+rVV10's least direct gap, at the zone-boundary point k = (0.5, 0.5, 0), is forbidden or nearly so: its Kane energy 2|p|²/m is under 0.01 eV. The first transition at that point whose mean Kane energy is 1 eV or more lies 2.44 eV higher.", "Some polarisation reaches 1 per μm at 3.62 eV, and at 3.82 eV all of them do, a spread of 0.20 eV. The first polarisation lies at 52° from a and the last at 15° from c, 83° apart.", "Up to 11 eV, the mean ε₂, smoothed by 0.1 eV, has 5 peaks, of which the lowest in energy and the most prominent are 1.5 at 3.9 eV, 2.6 at 4.8 eV, 3.3 at 7.2 eV and 4.2 at 9.2 eV.", "Local fields, which are strong in a molecule or a molecular ion, would lower the index most along its bonds, and can halve the birefringence, though they hardly changed a carbonate's. With an empty 5f shell, the real absorption can begin far under HSE06's gap. UO₃'s begins about 1 eV under it (Wei et al., Chem. Sci. 16, 6744, 2025), and uranyl salts absorb from 2.5 eV (Skrodzki et al., Sci. Rep. 8, 11629, 2018), though our HSE06 gives UO₂F₂ a gap of 5.0 eV. If p, d or f levels of uranium and I form a band edge, spin–orbit coupling mixes them, which can brighten a weak or forbidden transition, though not one that parity forbids, and can shrink the spread between polarisations. r²SCAN+rVV10 misplaces the f levels of uranium, so the transitions from or to them are unreliable.", "Spin–orbit coupling, which is left out, narrows the least direct gap by 0.46 eV, and may move the onsets by as much. A solar cell's efficiency could be far from this one.", "A uranyl group also absorbs light from about 2.5 eV (Skrodzki et al., 2018, Sci. Rep. 8, 11629), by an excitation within the group, which a band gap leaves out.", "The remaining notes are on the crystal's structure and ground state.", "Its volume ends 5% smaller than in the measured structure from which it began. The calculation leaves out thermal and zero-point expansion."]}, "run_times": {"this_property": ["HSE06 single point with band energies (31 atoms, 18 k-points, bands at 7 k-points): 7.3 min on 16 vCPUs (Intel Xeon).", "r²SCAN+rVV10 single point with independent-particle optics (31 atoms, 36 k-points, 187 bands, k·p interpolation between the k-points): 49 s on 16 vCPUs (Intel Xeon).", "r²SCAN+rVV10 single point with independent-particle optics (31 atoms, 36 k-points, 1 k-point for the optics, 58 empty bands): 33 s on 16 vCPUs (Intel Xeon).", "Together these used 2.3 vCPU-hours."]}}